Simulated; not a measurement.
{"formula": "TbRh2B2C", "space_group": "I4/mmm", "property": "relaxed structure and formation energy", "method": {"name": "r²SCAN", "program": "our DFT code", "known_error": "On compounds of trivalent lanthanides with 4f in the core in our tests, it missed measured volumes by 1.5% and five formation enthalpies by 0.1 eV per atom on average. Its competing phases and elements may have used any of our builds. Put on one zero, their energies agreed within 0.13 meV per atom in nine of ten, but about one magnetic run in fifty ended in another state."}, "notes": ["A learned potential took the relaxation's first steps, and DFT finished it. No distortion of lower symmetry was looked for, except any that an order of spins or orbitals brings, so the crystal may be unstable against one.", "The hull is built from a list of measured and predicted phases of these elements, in the same method. Most of those were relaxed by a learned potential and then loosely by DFT, which in a few left the potential's cell as it was.", "The states at the Fermi level are averaged over about 0.1 eV.", "Our list of phases has no other structure of this formula, so none was compared.", "Tb is calculated as trivalent, with its 4f electrons held in the core, so their moment and levels are left out. Its PAW file is pslibrary's, regenerated with an added f projector that was set by agreement with VASP.", "Holding 4f in the core leaves false steps in formation energy from one lanthanide to the next. The energy above the hull mostly cancels these steps. A frozen 4f shell overstates the lanthanides' contraction."], "values": {"formation_energy_eV_per_atom": -0.687, "energy_above_hull_meV_per_atom": 0, "band_gap_eV": 0.0, "states_at_fermi_level_per_eV_per_atom": 0.33, "unenhanced_sommerfeld_coefficient_mJ_per_K2_per_mol_of_atoms": 0.78, "density_g_per_cm3": 8.99, "volume_Å3_per_atom": 12.26, "magnetic_order_without_4f_moments": "none", "dimensions_of_bonding": 3, "is_polar": false, "nearest_neighbours_Å": {"B–C": 1.49, "Rh–B": 2.18, "Tb–C": 2.67}, "neighbours": {"Tb": "4 C at 2.67 Å, 10 B (8 at 3.06 and 2 at 3.66 Å), 8 Rh at 3.20 Å and 4 Tb at 3.78 Å", "Rh": "4 B at 2.18 Å, 4 Rh at 2.67 Å and 4 Tb at 3.20 Å [RhB₄ tetrahedron, angles 104 to 120°]", "B": "1 C at 1.49 Å and 4 Rh at 2.18 Å", "C": "2 B at 1.49 Å (180° apart) and 4 Tb at 2.67 Å"}, "lowest_mixture_of_other_formulas": [{"formula": "Tb2Rh5B4", "space_group": "Fmmm", "share_of_atoms": 0.733, "formation_energy_eV_per_atom": -0.801, "structure_is_by_analogy": true}, {"formula": "TbB2C2", "space_group": "P4/mbm", "share_of_atoms": 0.167, "formation_energy_eV_per_atom": -0.552, "structure_is_from": "the Materials Project"}, {"formula": "C", "share_of_atoms": 0.1}], "energy_above_that_mixture_meV_per_atom": -7}, "structure": {"cell": {"a": 3.776, "c": 10.315}, "sites": [["Tb", "2a", 0, 0, 0], ["Rh", "4d", 0, 0.5, 0.25], ["B", "4e", 0, 0, 0.3553], ["C", "2b", 0, 0, 0.5]], "relaxed_in": "r²SCAN", "before_relaxation": {"source": "a calculated one from the Materials Project", "space_group": "I4/mmm", "cell": {"a": 3.813, "c": 10.324}, "sites": [["Tb", "2a", 0, 0, 0], ["Rh", "4d", 0, 0.5, 0.25], ["B", "4e", 0, 0, 0.3551], ["C", "2b", 0, 0, 0.5]]}}, "notes_on_the_results": {"notes": ["Through its 4 C, Tb shares edges with 4 Tb, and corners with 4 Tb (Tb–C–Tb 180°). That count leaves out Rh and B.", "The formation energy is relative to hcp Tb (taken without spin, though weak 5d moments would lower that metal by about 20 meV per atom in r²SCAN with 4f frozen), fcc Rh, α-rhombohedral B and graphite.", "The relaxed crystal is itself among the listed phases, one from the Materials Project, and the Materials Project or the COD lists a sample in its space group.", "No lower state came from starting with parallel spins."]}, "run_times": {"relaxation_and_ground_state": ["The learned potential PET-OMat, first guess at the structure, which DFT may not use (6 atoms): 8 s on 4 vCPUs (AMD EPYC).", "Our DFT code, r²SCAN single point, 5 runs (6 atoms): from 6 s (147 k-points, spin-polarised) to 11 s (512 k-points, spin-polarised, light settings) on 4 vCPUs (AMD EPYC), summing to 44 s.", "Our DFT code, r²SCAN relaxation (6 atoms, 512 k-points, 5 steps): 11 s on 4 vCPUs (AMD EPYC).", "Our DFT code, r²SCAN relaxation (6 atoms, 1,200 k-points, 4 steps): 8 s on 16 vCPUs (AMD EPYC).", "Our DFT code, r²SCAN single point with band energies (6 atoms, 576 k-points, bands at 284 k-points): 14 s on 4 vCPUs (AMD EPYC).", "Together these used 7.3 vCPU-minutes."]}}